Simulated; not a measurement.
{"formula": "Nb5Ge3", "space_group": "I4/mcm", "property": "relaxed structure and ground state", "method": {"name": "vdW-DF3-opt2", "program": "VASP 6.6.1", "in_general": "The crystal is relaxed with density functional theory in VASP, a plane-wave PAW code, using vdW-DF3-opt2, a nonlocal van der Waals functional, with spin. DFT starts from a learned potential's guess (PET-MAD or PET-OMat) where that lies near the starting structure, and from the starting structure too where the guess goes far. A few collinear magnetic orders are tried wherever a moment survives, and the relaxation keeps the starting symmetry unless such an order lowers it. All this is at 0 K, for perfectly ordered crystals, without zero-point energy, spin–orbit coupling or a Hubbard U. VASP gives the energies, forces and stresses, and our own optimiser moves the atoms and the cell, with the stress corrected for the finite cutoff."}, "structure": {"cell": {"a": 10.165, "c": 5.128}, "sites": [["Nb", "4b", 0, 0.5, 0.25], ["Nb", "16k", 0.0759, 0.2226, 0], ["Ge", "4a", 0, 0, 0.25], ["Ge", "8h", 0.1655, 0.6655, 0]], "relaxed_in": "vdW-DF3-opt2", "starting_structure": "a calculated one from the Materials Project", "before_relaxation": {"space_group": "I4/mcm", "cell": {"a": 10.213, "c": 5.162}, "sites": [["Nb", "4b", 0, 0.5, 0.25], ["Nb", "16k", 0.0757, 0.2223, 0], ["Ge", "4a", 0, 0, 0.25], ["Ge", "8h", 0.1652, 0.6652, 0]]}}, "values": {"volume_Å3_per_atom": 16.56, "density_g_per_cm3": 8.55, "formation_energy_eV_per_atom": -0.493, "band_gap_eV": 0.0, "magnetic_order": "none"}, "notes_on_the_results": {"notes": ["Relaxed Nb₅Ge₃: space group I4/mcm, 16 atoms in the primitive cell, 16.56 Å³ per atom, 8.55 g/cm³", "Neighbours: Nb1 has 10 Nb (2 at 2.56 and 8 at 3.19 Å) and 4 Ge at 2.70 Å. Nb2 has 6 Ge (1 at 2.69, 3 at 2.71 and 2 at 2.95 Å) and 9 Nb at 2.90 to 3.38 Å. Ge1 has 2 Ge at 2.56 Å and 8 Nb at 2.71 Å. Ge2 has 10 Nb at 2.69 to 2.95 Å.", "Formation energy: −0.493 eV per atom, from bcc Nb (space group Im-3m) and Ge (space group Fd-3m).", "Magnetism: no moments. No lower state came from starting with parallel spins.", "Band gap (vdW-DF3-opt2): none, so it is a metal. The density of states at the Fermi level, averaged over about 0.1 eV, is 0.50 per eV per atom."]}, "run_times": {"this_calculation": ["VASP, vdW-DF3-opt2 single point, 4 runs (16 atoms): from 69 s (96 k-points, light settings) to 2.2 min (96 k-points, spin-polarised, light settings) on 32 vCPUs, summing to 6.4 min.", "The learned potential PET-OMat, finite-difference Hessian to precondition DFT's relaxation, 2 runs (16 atoms): 9 to 12 s each on 4 vCPUs (AMD EPYC).", "VASP, vdW-DF3-opt2 relaxation, 2 runs (16 atoms, 3 steps): 5.4 min (160 k-points) and 11 min (81 k-points) on 32 vCPUs.", "VASP, vdW-DF3-opt2 single point with band energies (16 atoms, 160 k-points, bands at 72 k-points): 5.2 min on 32 vCPUs (AMD EPYC).", "Together these used 15 vCPU-hours."]}}